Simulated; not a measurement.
{"material": "NiBi₂ on Ge(110)", "family": "metallic compounds on silicon and germanium", "design": {"semiconductor": "Ge", "face": "(110)", "contact": "NiBi2"}, "name": "NiBi₂ on Ge(110)", "semiconductor": "Ge", "semiconductor_face": "(110)", "contact": "NiBi2", "contact_structure": "relaxed from COD 4003075", "contact_space_group": "C2/m", "spin": "none, so any magnetic order is left out", "terminating_element": null, "segregated_element": null, "method": "Periodic cells of alternating semiconductor and contact, each with two interfaces and its own orientation of the contact, which takes the strain. The learned potential PET-MAD chose each cell's endings and arrangement. Our DFT code then relaxed all but the semiconductor's middle in r²SCAN (PAW, 480 eV). A barrier joins r²SCAN's Fermi level to the bulk's HSE06 band edges through the electrostatic potential in that middle, with spin–orbit coupling in the valence edge. It and the interface energy are means of the cell's two interfaces. The interface energy is against the bulk semiconductor and the strained contact, whose strain energy is the learned potential's, at the chemical potentials given, which are in the middle of any range that is left free, and against the pure element for any added atoms. That with no reservoir has each cell at the potentials that favour it least, of those that the two crystals allow. A relaxation has settled once its forces are under 0.12 eV/Å and the next step promises under 0.03 eV, or once they are under 0.35 eV/Å and two steps have gained under 0.03 eV.", "check_against_measurements": {"summary": "This method failed its comparison with measurements on such contacts. Against published barriers of 12 compound contacts on Si and Ge, half of them sputtered nitrides and most with one reading, it was 0.30 eV off (root mean square). The difference between two contacts was 0.36 eV off, which is worse than the 0.26 eV of predicting none, and had the right sign in only 7 of 18 pairs that differ by 0.2 eV or more. Three of the nitrides, including the worst miss, had an amorphous layer at the interface, which the calculation lacks, but it fails without them too. SiGe and interface energies are unchecked. So these values are this method's, and aren't known to be a real contact's.", "properties": {}}, "known_limit": "In the comparison with measurements, six of the seven contacts on Ge whose electron barriers were calculated under 0.35 eV measure 0.49 to 0.60 eV. So a low calculated electron barrier on Ge, or a high one for holes, is probably not a real contact's.", "notes": ["every interface is clean and at 0 K; the search lets the outer 3 to 4 Å of each crystal mix, which for a reactive metal can take up most or all of the contact, as that may be only 11 Å thick", "the search is short and can miss the lowest arrangement, and the barriers have no image lowering or band bending", "the k-mesh is shifted to leave out the zone's centre, so states at a band's very edge aren't sampled; a negative barrier means that the Fermi level lies in the band, and its size is rough", "VASP supplied the band edges' small steps from the k-mesh to the true extrema, and the spin–orbit shift"], "caution": "Some of these results are doubtful; see the notes after them.", "electron_barrier_eV": 0.64, "hole_barrier_eV": 0.02, "hse06_band_gap_eV": 0.65, "interface_energy_J_per_m2": 0.39, "interface_energy_with_no_reservoir_J_per_m2": 0.39, "values_are": "means over the cells", "cells_without_a_result": 0, "barrier_standard_error_eV": 0.1, "barrier_standard_error_is": "from the 0.14 eV by which such a contact's cells usually scatter", "chemical_potentials_against_the_elements_eV": {"Ge": 0.0, "Ni": 0.02, "Bi": 0.02}, "cells": [{"contact_face": "(100)", "contact_strains_percent": [2.1, -1.2], "area_angstrom2": 68.3, "formula": "Bi24Ge78Ni21", "electron_barrier_eV": 0.65, "hole_barrier_eV": -0.0, "interface_energy_J_per_m2": 0.34, "rough_electron_barriers_at_the_semiconductors_upper_and_lower_faces_from_the_field_in_its_middle_eV": [0.54, 0.76], "k_mesh": [4, 4, 1], "largest_force_eV_per_angstrom": 0.058, "relaxation_settled": true, "thickest_mixed_layer_angstrom": 0.5, "contact_atoms": 45, "contact_atoms_over_3.6_angstrom_from_the_semiconductors": 18, "structure_from_the_learned_potential": {"lattice_angstrom": [[4.013, 5.676, 0.0], [-8.027, 5.676, 0.0], [1.333, 0.769, 40.506]], "species": ["Bi", "Bi", "Bi", "Bi", "Bi", "Bi", "Ni", "Ni", "Ni", "Ni", "Ni", "Ni", "Ge", "Ge", "Ge", "Ni", "Ni", "Ge", "Ge", "Ge", "Ge", "Ge", "Ge", "Ge", "Ge", "Ge", "Ge", "Ge", "Ge", "Ge", "Ge", "Ge", "Ge", "Ge", "Ge", "Ge", "Ge", "Ge", "Ge", "Ge", "Ge", "Ge", "Ge", "Ge", "Ge", "Ge", "Ge", "Ge", "Ge", "Ge", "Ge", "Ge", "Ge", "Ge", "Ge", "Ge", "Ge", "Ge", "Ge", "Ge", "Ge", "Ge", "Ge", "Ge", "Ge", "Ge", "Ge", "Ge", "Ge", "Ge", "Ge", "Ge", "Ge", "Ge", "Ge", "Ge", "Ge", "Ge", "Ge", "Ge", "Ge", "Ge", "Ge", "Ge", "Ge", "Ge", "Ge", "Ge", "Ge", "Ni", "Ge", "Ge", "Ge", "Ni", "Ni", "Ni", "Ni", "Ni", "Ni", "Bi", "Bi", "Bi", "Bi", "Bi", "Bi", "Bi", "Bi", "Bi", "Bi", "Bi", "Bi", "Ni", "Ni", "Ni", "Ni", "Ni", "Ni", "Bi", "Bi", "Bi", "Bi", "Bi", "Bi"], "cartesian_positions_angstrom": [[-4.331, 10.36, -15.727], [-1.549, 2.675, -15.424], [-3.892, 4.812, -15.41], [-2.223, 8.224, -15.053], [-6.244, 7.456, -14.827], [0.682, 5.766, -14.824], [-0.615, 0.715, -13.779], [-6.104, 5.058, -13.697], [0.194, 8.116, -13.493], [2.122, 4.154, -13.388], [-2.178, 4.336, -13.243], [-3.701, 6.434, -13.433], [-1.384, 6.458, -12.813], [-1.617, 2.254, -12.306], [-4.734, 8.102, -12.24], [1.008, 1.927, -12.244], [-2.288, 8.514, -12.252], [-3.86, 10.52, -12.189], [-4.394, 4.395, -12.179], [0.139, 4.18, -12.114], [-2.079, 7.192, -10.205], [-0.043, 5.679, -10.072], [-5.992, 7.161, -10.06], [-4.038, 5.635, -10.018], [1.972, 7.08, -10.01], [0.008, 0.08, -9.936], [-1.994, 8.474, -8.062], [2.021, 2.872, -8.036], [-0.007, 4.272, -8.047], [-2.017, 2.851, -8.031], [-4.026, 4.244, -8.018], [-3.973, 9.918, -8.009], [-2.007, 7.095, -6.02], [-6.02, 7.095, -6.02], [2.007, 7.095, -6.02], [-4.013, 5.676, -6.02], [-8.027, 5.676, -6.02], [0.0, 5.676, -6.02], [-4.013, 4.257, -4.013], [-4.013, 9.932, -4.013], [0.0, 4.257, -4.013], [-2.007, 8.514, -4.013], [-6.02, 8.514, -4.013], [-2.007, 2.838, -4.013], [-2.007, 7.095, -2.007], [-6.02, 7.095, -2.007], [2.007, 7.095, -2.007], [-4.013, 5.676, -2.007], [-8.027, 5.676, -2.007], [0.0, 5.676, -2.007], [-4.013, 4.257, 0.0], [-4.013, 9.932, 0.0], [0.0, 4.257, 0.0], [-2.007, 8.514, 0.0], [-6.02, 8.514, 0.0], [-2.007, 2.838, 0.0], [-2.007, 7.095, 2.007], [-6.02, 7.095, 2.007], [2.007, 7.095, 2.007], [-4.013, 5.676, 2.007], [-8.027, 5.676, 2.007], [0.0, 5.676, 2.007], [-4.013, 4.257, 4.013], [-4.013, 9.932, 4.013], [0.0, 4.257, 4.013], [-2.007, 8.514, 4.013], [-6.02, 8.514, 4.013], [-2.007, 2.838, 4.013], [-2.007, 7.095, 6.02], [-6.02, 7.095, 6.02], [2.007, 7.095, 6.02], [-4.013, 5.676, 6.02], [-8.027, 5.676, 6.02], [0.0, 5.676, 6.02], [-4.006, 4.198, 7.97], [-2.036, 8.519, 8.005], [-1.973, 2.843, 8.031], [-4.038, 9.923, 8.048], [1.981, 2.845, 8.043], [0.002, 4.307, 8.095], [-3.982, 5.611, 9.926], [-2.047, 7.112, 9.99], [-5.983, 7.024, 10.009], [-1.943, 1.451, 10.057], [-3.987, 11.276, 10.109], [0.0, 5.772, 10.128], [-2.168, 8.452, 12.069], [-4.299, 4.482, 12.104], [-1.81, 2.462, 12.351], [-6.668, 5.144, 12.408], [-5.961, 7.502, 12.428], [3.126, 5.006, 12.51], [-0.324, 5.266, 12.584], [-0.011, 7.853, 13.179], [-4.082, 8.631, 13.429], [-2.415, 4.431, 13.457], [1.42, 3.838, 13.488], [-0.041, 1.425, 13.524], [-4.655, 6.037, 13.834], [-2.239, 6.913, 14.568], [1.567, 6.337, 14.765], [-6.962, 5.029, 15.068], [-0.519, 3.458, 15.248], [-4.05, 3.868, 15.478], [-5.502, 7.992, 15.59], [-1.033, 1.314, 18.244], [-2.345, 5.16, 18.219], [-3.64, 8.931, 18.277], [-0.215, 8.001, 19.047], [-5.604, 6.115, 19.061], [1.083, 4.216, 19.05], [-1.522, 3.299, 20.007], [-2.853, 7.073, 20.048], [-4.191, 10.867, 20.076], [1.516, 6.484, 20.424], [-3.827, 4.601, 20.385], [-5.184, 8.399, 20.395], [0.222, 1.803, 21.398], [-1.082, 5.576, 21.389], [-2.417, 9.344, 21.403], [-2.986, 2.771, 22.188], [-4.368, 6.555, 22.173], [2.35, 4.659, 22.226]]}, "structure_relaxed_in_r2scan": {"lattice_angstrom": [[4.013, 5.676, 0.0], [-8.027, 5.676, 0.0], [1.222, 0.818, 40.401]], "species": ["Bi", "Bi", "Bi", "Bi", "Bi", "Bi", "Ni", "Ni", "Ni", "Ni", "Ni", "Ni", "Ge", "Ge", "Ge", "Ni", "Ni", "Ge", "Ge", "Ge", "Ge", "Ge", "Ge", "Ge", "Ge", "Ge", "Ge", "Ge", "Ge", "Ge", "Ge", "Ge", "Ge", "Ge", "Ge", "Ge", "Ge", "Ge", "Ge", "Ge", "Ge", "Ge", "Ge", "Ge", "Ge", "Ge", "Ge", "Ge", "Ge", "Ge", "Ge", "Ge", "Ge", "Ge", "Ge", "Ge", "Ge", "Ge", "Ge", "Ge", "Ge", "Ge", "Ge", "Ge", "Ge", "Ge", "Ge", "Ge", "Ge", "Ge", "Ge", "Ge", "Ge", "Ge", "Ge", "Ge", "Ge", "Ge", "Ge", "Ge", "Ge", "Ge", "Ge", "Ge", "Ge", "Ge", "Ge", "Ge", "Ge", "Ni", "Ge", "Ge", "Ge", "Ni", "Ni", "Ni", "Ni", "Ni", "Ni", "Bi", "Bi", "Bi", "Bi", "Bi", "Bi", "Bi", "Bi", "Bi", "Bi", "Bi", "Bi", "Ni", "Ni", "Ni", "Ni", "Ni", "Ni", "Bi", "Bi", "Bi", "Bi", "Bi", "Bi"], "cartesian_positions_angstrom": [[-4.337, 10.396, -15.706], [-1.618, 2.627, -15.441], [-3.93, 4.847, -15.38], [-2.21, 8.24, -15.048], [-6.261, 7.49, -14.817], [0.628, 5.704, -14.821], [-0.597, 0.715, -13.769], [-6.077, 5.126, -13.634], [0.256, 8.076, -13.45], [2.134, 4.175, -13.408], [-2.183, 4.343, -13.222], [-3.706, 6.447, -13.42], [-1.415, 6.473, -12.783], [-1.588, 2.243, -12.268], [-4.744, 8.141, -12.25], [0.993, 1.949, -12.256], [-2.29, 8.53, -12.248], [-3.839, 10.546, -12.154], [-4.393, 4.366, -12.154], [0.141, 4.184, -12.111], [-2.073, 7.185, -10.18], [-0.031, 5.671, -10.052], [-6.016, 7.15, -10.068], [-4.042, 5.645, -10.013], [1.977, 7.074, -9.976], [-0.001, 0.044, -9.895], [-1.989, 8.488, -8.046], [2.011, 2.854, -8.035], [-0.005, 4.26, -8.028], [-2.018, 2.856, -8.011], [-4.019, 4.251, -8.008], [-3.991, 9.899, -7.977], [-2.007, 7.095, -6.02], [-6.02, 7.095, -6.02], [2.007, 7.095, -6.02], [-4.013, 5.676, -6.02], [-8.027, 5.676, -6.02], [0.0, 5.676, -6.02], [-4.013, 4.257, -4.013], [-4.013, 9.932, -4.013], [0.0, 4.257, -4.013], [-2.007, 8.514, -4.013], [-6.02, 8.514, -4.013], [-2.007, 2.838, -4.013], [-2.007, 7.095, -2.007], [-6.02, 7.095, -2.007], [2.007, 7.095, -2.007], [-4.013, 5.676, -2.007], [-8.027, 5.676, -2.007], [0.0, 5.676, -2.007], [-4.013, 4.257, 0.0], [-4.013, 9.932, 0.0], [0.0, 4.257, 0.0], [-2.007, 8.514, 0.0], [-6.02, 8.514, 0.0], [-2.007, 2.838, 0.0], [-2.007, 7.095, 2.007], [-6.02, 7.095, 2.007], [2.007, 7.095, 2.007], [-4.013, 5.676, 2.007], [-8.027, 5.676, 2.007], [0.0, 5.676, 2.007], [-4.013, 4.257, 4.013], [-4.013, 9.932, 4.013], [0.0, 4.257, 4.013], [-2.007, 8.514, 4.013], [-6.02, 8.514, 4.013], [-2.007, 2.838, 4.013], [-2.007, 7.095, 6.02], [-6.02, 7.095, 6.02], [2.007, 7.095, 6.02], [-4.013, 5.676, 6.02], [-8.027, 5.676, 6.02], [0.0, 5.676, 6.02], [-4.009, 4.206, 7.961], [-2.033, 8.526, 7.997], [-1.984, 2.853, 8.007], [-4.034, 9.931, 8.044], [1.985, 2.85, 8.024], [-0.001, 4.298, 8.079], [-3.986, 5.628, 9.911], [-2.049, 7.126, 9.994], [-5.977, 7.057, 9.992], [-1.939, 1.466, 10.026], [-3.979, 11.289, 10.107], [0.003, 5.779, 10.103], [-2.138, 8.444, 12.093], [-4.302, 4.517, 12.09], [-1.87, 2.489, 12.308], [-6.656, 5.11, 12.485], [-5.994, 7.467, 12.416], [3.139, 4.92, 12.458], [-0.344, 5.3, 12.567], [-0.02, 7.828, 13.19], [-4.065, 8.6, 13.44], [-2.415, 4.432, 13.444], [1.42, 3.814, 13.502], [-0.112, 1.415, 13.48], [-4.63, 6.048, 13.851], [-2.241, 6.864, 14.606], [1.579, 6.301, 14.723], [-6.987, 5.074, 15.085], [-0.513, 3.458, 15.204], [-4.053, 3.909, 15.476], [-5.443, 7.984, 15.61], [-1.046, 1.311, 18.253], [-2.383, 5.119, 18.188], [-3.642, 8.911, 18.254], [-0.244, 7.963, 19.06], [-5.59, 6.095, 19.017], [1.057, 4.195, 19.021], [-1.509, 3.292, 20.01], [-2.869, 7.049, 20.032], [-4.195, 10.849, 20.066], [1.548, 6.485, 20.438], [-3.793, 4.604, 20.383], [-5.173, 8.402, 20.364], [0.273, 1.792, 21.395], [-1.026, 5.612, 21.4], [-2.373, 9.359, 21.384], [-2.922, 2.806, 22.199], [-4.375, 6.547, 22.142], [2.359, 4.64, 22.229]]}}, {"contact_face": "(100)", "contact_strains_percent": [2.1, -1.2], "area_angstrom2": 45.6, "formula": "Bi16Ge52Ni15", "electron_barrier_eV": 0.62, "hole_barrier_eV": 0.03, "interface_energy_J_per_m2": 0.44, "k_mesh": [4, 4, 1], "largest_force_eV_per_angstrom": 0.107, "relaxation_settled": true, "thickest_mixed_layer_angstrom": 1.8, "contact_atoms": 31, "contact_atoms_over_3.6_angstrom_from_the_semiconductors": 12, "structure_from_the_learned_potential": {"lattice_angstrom": [[4.013, 5.676, 0.0], [-4.013, 5.676, 0.0], [-2.898, -1.296, 40.463]], "species": ["Bi", "Bi", "Bi", "Bi", "Ni", "Ni", "Ge", "Ge", "Ni", "Ni", "Ge", "Ni", "Ge", "Ni", "Ge", "Ge", "Ge", "Ge", "Ge", "Ge", "Ge", "Ge", "Ge", "Ge", "Ge", "Ge", "Ge", "Ge", "Ge", "Ge", "Ge", "Ge", "Ge", "Ge", "Ge", "Ge", "Ge", "Ge", "Ge", "Ge", "Ge", "Ge", "Ge", "Ge", "Ge", "Ge", "Ge", "Ge", "Ge", "Ge", "Ge", "Ge", "Ge", "Ge", "Ge", "Ge", "Ge", "Ge", "Ge", "Ni", "Ge", "Ni", "Ni", "Ni", "Ge", "Ge", "Ni", "Bi", "Bi", "Bi", "Bi", "Bi", "Bi", "Bi", "Bi", "Ni", "Ni", "Ni", "Ni", "Bi", "Bi", "Bi", "Bi"], "cartesian_positions_angstrom": [[0.575, 8.928, -16.114], [1.26, 2.758, -15.578], [-0.986, 4.854, -15.17], [2.973, 6.594, -14.331], [-0.924, 9.522, -14.0], [1.428, 8.715, -13.513], [-0.488, 7.408, -13.05], [1.171, 4.171, -12.709], [1.22, 1.771, -12.55], [-0.976, 5.094, -12.509], [-3.358, 5.025, -12.459], [1.296, 6.403, -12.069], [-0.972, 2.696, -11.868], [-0.984, 9.178, -11.502], [-0.133, 5.738, -10.232], [-2.039, 7.285, -10.19], [0.025, 11.191, -9.994], [2.144, 7.05, -9.931], [0.015, 4.335, -8.123], [1.97, 2.846, -8.045], [-1.97, 2.863, -7.995], [0.004, 9.865, -7.968], [-2.007, 7.095, -6.02], [2.007, 7.095, -6.02], [-4.013, 5.676, -6.02], [0.0, 5.676, -6.02], [0.0, 9.932, -4.013], [0.0, 4.257, -4.013], [-2.007, 8.514, -4.013], [-2.007, 2.838, -4.013], [-2.007, 7.095, -2.007], [2.007, 7.095, -2.007], [-4.013, 5.676, -2.007], [0.0, 5.676, -2.007], [0.0, 9.932, 0.0], [0.0, 4.257, 0.0], [-2.007, 8.514, 0.0], [-2.007, 2.838, 0.0], [-2.007, 7.095, 2.007], [2.007, 7.095, 2.007], [-4.013, 5.676, 2.007], [0.0, 5.676, 2.007], [0.0, 9.932, 4.013], [0.0, 4.257, 4.013], [-2.007, 8.514, 4.013], [-2.007, 2.838, 4.013], [-2.007, 7.095, 6.02], [2.007, 7.095, 6.02], [-4.013, 5.676, 6.02], [0.0, 5.676, 6.02], [-2.024, 2.9, 7.963], [-0.034, 9.948, 8.032], [0.034, 4.249, 8.051], [-1.993, 8.469, 8.083], [1.937, 7.15, 9.936], [3.991, 5.741, 10.012], [-0.001, 5.573, 10.162], [-1.991, 7.097, 10.174], [-2.165, 3.33, 11.706], [0.086, 4.108, 12.123], [2.436, 4.163, 12.236], [-3.62, 5.264, 12.292], [1.617, 6.371, 12.357], [-2.229, 7.691, 12.435], [-0.383, 1.802, 12.913], [-0.677, 6.122, 12.94], [0.106, 8.414, 13.207], [0.396, 10.412, 14.954], [1.723, 7.302, 15.019], [-1.885, 8.182, 15.128], [-0.373, 4.474, 15.306], [-0.31, 0.596, 18.224], [-0.376, 6.294, 18.194], [1.672, 3.605, 18.996], [-2.354, 3.558, 18.984], [1.661, 6.399, 19.963], [-2.346, 6.409, 20.044], [-0.34, 10.353, 20.406], [-0.348, 4.683, 20.374], [-0.368, 1.969, 21.282], [-0.314, 7.632, 21.311], [1.646, 4.883, 22.184], [-2.337, 4.867, 22.21]]}, "structure_relaxed_in_r2scan": {"lattice_angstrom": [[4.013, 5.676, 0.0], [-4.013, 5.676, 0.0], [-2.917, -1.208, 40.523]], "species": ["Bi", "Bi", "Bi", "Bi", "Ni", "Ni", "Ge", "Ge", "Ni", "Ni", "Ge", "Ni", "Ge", "Ni", "Ge", "Ge", "Ge", "Ge", "Ge", "Ge", "Ge", "Ge", "Ge", "Ge", "Ge", "Ge", "Ge", "Ge", "Ge", "Ge", "Ge", "Ge", "Ge", "Ge", "Ge", "Ge", "Ge", "Ge", "Ge", "Ge", "Ge", "Ge", "Ge", "Ge", "Ge", "Ge", "Ge", "Ge", "Ge", "Ge", "Ge", "Ge", "Ge", "Ge", "Ge", "Ge", "Ge", "Ge", "Ge", "Ni", "Ge", "Ni", "Ni", "Ni", "Ge", "Ge", "Ni", "Bi", "Bi", "Bi", "Bi", "Bi", "Bi", "Bi", "Bi", "Ni", "Ni", "Ni", "Ni", "Bi", "Bi", "Bi", "Bi"], "cartesian_positions_angstrom": [[0.544, 8.989, -16.121], [1.281, 2.705, -15.599], [-0.965, 4.836, -15.203], [2.995, 6.62, -14.234], [-0.988, 9.555, -13.973], [1.351, 8.706, -13.484], [-0.612, 7.292, -13.388], [1.259, 4.233, -12.491], [1.161, 1.718, -12.472], [-0.976, 5.042, -12.496], [-3.388, 4.955, -12.328], [1.063, 6.574, -11.974], [-1.004, 2.72, -11.832], [-0.883, 8.824, -11.61], [-0.162, 5.696, -10.179], [-2.033, 7.264, -10.11], [0.088, 11.292, -9.944], [2.131, 7.046, -9.922], [0.022, 4.304, -8.081], [2.003, 2.862, -8.013], [-1.971, 2.848, -7.987], [0.03, 9.888, -7.963], [-2.007, 7.095, -6.02], [2.007, 7.095, -6.02], [-4.013, 5.676, -6.02], [0.0, 5.676, -6.02], [0.0, 9.932, -4.013], [0.0, 4.257, -4.013], [-2.007, 8.514, -4.013], [-2.007, 2.838, -4.013], [-2.007, 7.095, -2.007], [2.007, 7.095, -2.007], [-4.013, 5.676, -2.007], [0.0, 5.676, -2.007], [0.0, 9.932, 0.0], [0.0, 4.257, 0.0], [-2.007, 8.514, 0.0], [-2.007, 2.838, 0.0], [-2.007, 7.095, 2.007], [2.007, 7.095, 2.007], [-4.013, 5.676, 2.007], [0.0, 5.676, 2.007], [0.0, 9.932, 4.013], [0.0, 4.257, 4.013], [-2.007, 8.514, 4.013], [-2.007, 2.838, 4.013], [-2.007, 7.095, 6.02], [2.007, 7.095, 6.02], [-4.013, 5.676, 6.02], [0.0, 5.676, 6.02], [-2.014, 2.895, 7.954], [-0.007, 9.946, 7.999], [0.048, 4.226, 8.027], [-1.963, 8.494, 8.039], [1.997, 7.086, 9.889], [4.086, 5.745, 9.951], [0.014, 5.592, 10.091], [-1.943, 7.118, 10.091], [-2.258, 3.286, 11.702], [0.025, 4.029, 11.977], [2.37, 4.064, 12.17], [-3.69, 5.17, 12.23], [1.498, 6.289, 12.19], [-2.294, 7.588, 12.39], [-0.46, 1.708, 12.816], [-0.768, 5.972, 12.932], [0.01, 8.303, 13.169], [0.278, 10.234, 14.968], [1.702, 7.208, 14.902], [-2.063, 8.11, 15.099], [-0.41, 4.546, 15.44], [-0.312, 0.635, 18.261], [-0.357, 6.34, 18.254], [1.666, 3.696, 18.994], [-2.346, 3.64, 18.997], [1.676, 6.414, 20.006], [-2.342, 6.448, 20.078], [-0.334, 10.419, 20.451], [-0.341, 4.775, 20.434], [-0.389, 2.051, 21.325], [-0.285, 7.707, 21.391], [1.675, 4.955, 22.246], [-2.33, 5.046, 22.295]]}}], "notes_on_the_results": {"notes": ["at hole barriers under 0.02 eV the Fermi level is inside r²SCAN's own valence band, whose holes may hold the barrier up", "in 1 of its 2 cells the two crystals have mixed, so the interface isn't abrupt: the barrier there is that of the mixed layer found, and not of the contact's own crystal and face, and the interface energy includes the heat of that reaction, as far as this thin cell and short search let it go"]}, "run_times": ["structure search with the learned potential PET-MAD, 3 runs (74 to 123 atoms): 433 to 599 s each on 16 vCPUs (AMD EPYC).", "r²SCAN relaxation in our DFT code, 2 runs (83 to 123 atoms): 97 to 145 s each on 16 vCPUs (AMD EPYC).", "r²SCAN single point in our DFT code (123 atoms): 1,282 s on 16 vCPUs (Intel Xeon).", "r²SCAN single point in our DFT code (83 atoms): 87 s on 16 vCPUs (AMD EPYC)."]}